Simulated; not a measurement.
{"formula": "CdS", "space_group": "F-43m", "property": "a dopant's or impurity's charge states, levels and formation energy", "of": {"defect": "interstitial K"}, "series": ["Guests between the atoms in CdS (F-43m)", "K between the atoms in different crystals"], "results": {"r²SCAN": {"method": {"name": "r²SCAN supercell at one k-point, searched from several starting structures in PBEsol, corrected for its size, and set against HSE06's band edges, with the energies of the states that are stable or nearly so from a larger supercell of 128 atoms", "program": "VASP 6.6.1 for the supercells and the alignment of the band edges, and our DFT code for the host's permittivities, gap in HSE06 and competing phases, with our own scripts for the search, the relaxations and the size correction", "known_error": "As it's run here, against 10 measured levels of interstitials (all in Si or Ge), this method was 0.08 eV off on average, or 7% of the gap (18% at worst), where guessing mid-gap is 27% off. Any that it didn't find in the gap (2) count as at its edge. That passed our mark. The tests of the method as it's run here weren't blind: the calculation, and our rules for which values count, were refined after results on those cases had been seen, though nothing was fitted to them. Formation energies were checked only for 8 interstitial 3d metals in Si, and were 0.43 eV (16%) from measured ones on average, and mostly too low.", "formation_energies": "They are VASP's, all lowered by 0.02 eV, which is our DFT code's difference from it on single points at a charge of +1, each with its own elements. That is because VASP's PAW files here are lighter."}, "values": {"host_band_gap_in_HSE06_eV": 2.11, "stable_charges": [1, 0], "transition_levels": [{"charges": "+1/0", "rests_on": "a hydrogen-like model with r²SCAN's band mass", "above_valence_band_eV": 2.08, "below_conduction_band_eV": 0.03, "kind": "shallow donor"}], "formation_energy_with_fermi_level_at_valence_band_top_eV": {"+1": -1.25, "0": 0.83}, "formation_energy_with_fermi_level_in_mid_gap_eV": -0.2, "growth_for_these_energies": {"chemical_potentials_from_elements_at_0_K_eV": {"K": 0.0}}}, "bader_charges": {"method": "Bader's partition of r²SCAN's density in our DFT code, on VASP's structures and spins, in units of e. They are usually much smaller than formal charges.", "by_the_cell's_charge": {"+1": {"guest": 0.72, "nearest_neighbours": [{"element": "Cd", "count": 4, "mean_charge": 0.91, "in_the_perfect_crystal": 0.94}, {"element": "S", "count": 6, "mean_charge": -0.97, "in_the_perfect_crystal": -0.94}]}}}, "second_code": {"method": "Our DFT code repeated the stable states in r²SCAN as single points on VASP's structures and spins, with its own PAW files and its own energies of the elements. It then searched each for a lower electronic state, with the spin free and the atoms held. The structures, the band edges, any change in a larger supercell and any hydrogen-like estimate are taken from the first calculation, so those aren't checked.", "formation_energy_from_the_elements_in_mid_gap": {"VASP_eV": -0.17, "dft_eV": -0.2, "difference_as_percent": -12.1}, "search_by_charge": {"+1": "It found no state more than 0.05 eV lower."}}}, "HSE06": {"method": {"name": "HSE06 supercell at one k-point, with the atoms relaxed from where r²SCAN left them after a search in PBEsol, and corrected for its size, with r²SCAN's changes of energy in a larger supercell of 128 atoms", "program": "Our DFT code, after the semilocal runs in VASP 6.6.1, with our own scripts for the search, the relaxations and the size correction", "known_error": "As it's run here, against 9 measured levels of interstitials (all in Si or Ge), this method was 0.13 eV off on average, or 12% of the gap (28% at worst), where guessing mid-gap is 26% off. Any that it didn't find in the gap (2) count as at its edge. That missed our pass mark, since it lacked over a fifth of the levels. It gave no value for 1 more. The tests of the method as it's run here weren't blind: the calculation, and our rules for which values count, were refined after results on those cases had been seen, though nothing was fitted to them."}, "values": {"host_band_gap_eV": 2.11, "stable_charges": [1, 0], "transition_levels": [{"charges": "+1/0", "rests_on": "a hydrogen-like model with r²SCAN's band mass", "above_valence_band_eV": 2.08, "below_conduction_band_eV": 0.03, "kind": "shallow donor"}]}}, "DD-RSH-CAM": {"method": {"name": "DD-RSH-CAM supercell at one k-point, with the atoms relaxed from where r²SCAN left them after a search in PBEsol, and corrected for its size, with r²SCAN's changes of energy in a larger supercell of 128 atoms", "program": "Our DFT code, after the semilocal runs in VASP 6.6.1, with our own scripts for the search, the relaxations and the size correction", "known_error": "As it's run here, against 9 measured levels of interstitials (all in Si or Ge), this method was 0.23 eV off on average, or 20% of the gap (54% at worst), and mostly too high, where guessing mid-gap is 26% off. Any that it didn't find in the gap (2) count as at its edge. That missed our pass mark, since it lacked over a fifth of the levels. It gave no value for 1 more. The tests of the method as it's run here weren't blind: the calculation, and our rules for which values count, were refined after results on those cases had been seen, though nothing was fitted to them."}, "values": {"host_band_gap_eV": 2.68, "stable_charges": [1, 0], "transition_levels": [{"charges": "+1/0", "rests_on": "a hydrogen-like model with r²SCAN's band mass", "above_valence_band_eV": 2.65, "below_conduction_band_eV": 0.03, "kind": "shallow donor"}]}}}, "agreement": "The functionals r²SCAN, HSE06 and DD-RSH-CAM agree that this defect can turn positive (a donor level), and that it is stable at a charge of +1 and 0. A level counts here however deep it is, and needn't dope the crystal. The one level that can be compared is (+1/0): r²SCAN, HSE06 and DD-RSH-CAM make it shallow by the same hydrogen-like model, and differ by under 1% of the gap. These results aren't independent: the hybrids start from r²SCAN's structures and spins, or from each other's, and try no other charge, and r²SCAN takes HSE06's band edges.", "formation_energy_from_the_elements_in_mid_gap": {"about": "The guest comes from its element at 0 K, and any atom that it replaces returns to its own, so no compound limits their chemical potentials. The Fermi level is in the middle of HSE06's gap, and each method has its own lowest charge there. The elements have r²SCAN's structures and magnetic orders in each method, but for weak moments and moves worth under 0.05 eV, and any change that r²SCAN found in a larger supercell is added in each. Unless it's noted otherwise, the r²SCAN and rev-vdW-DF2 values are VASP's, shifted by our DFT code's difference from it on single points in r²SCAN. The HSE06 value comes from the same code and supercells as its levels, with no dispersion forces. The rev-vdW-DF2 value comes from single points in VASP on r²SCAN's structures and spins, at each charge within 0.5 eV of the lowest in r²SCAN. HSE06's and rev-vdW-DF2's formation energies haven't been checked against measurements.", "r²SCAN": {"program": "VASP, shifted towards our DFT code", "charge": 1, "energy_eV": -0.2}, "HSE06": {"program": "our DFT code", "charge": 1, "energy_eV": 0.11, "by_charge_with_fermi_level_at_valence_band_top_eV": {"+1": -0.94}}, "rev-vdW-DF2": {"program": "VASP, shifted towards our DFT code", "charge": 1, "energy_eV": -0.22}, "agreement": {"on_the_sign": "they disagree", "spread_eV": 0.33, "spread_as_percent_of_the_mean_size": 187}}, "explaining_quantities": {"about": "These are for the first supercell, and the charges that came out stable, except those whose energy is only an estimate. Each functional relaxes from the last one's structure, and stops once it's predicted to gain under 8 meV more (16 in r²SCAN, after its first step), so distances may be a few hundredths of an Å off its own minimum, or still the last one's. One k-point can split bonds that should be equal, by as much as 6% for a soft centre in a narrow gap, and so a splitting of that size doesn't show a real distortion. A guest's move off its site may be false too. Orbitals are Kohn–Sham ones at the supercell's one k-point, which misses the band edges, and count from that functional's own valence-band top with no correction for the cell's charge, so they aren't transition levels. The nearest atoms needn't all be bonded.", "host_band_edges_on_r²SCAN's_structure_with_the_mean_potentials_aligned": {"r²SCAN": {"valence_band_top_eV": 0.0, "conduction_band_bottom_eV": 1.53}, "HSE06": {"valence_band_top_eV": -0.39, "conduction_band_bottom_eV": 1.72}}, "host_static_permittivity_in_r²SCAN_principal_values": [9.1, 9.1, 9.1], "r²SCAN": {"moments_and_shares": "within VASP's atomic spheres", "by_charge": {"+1": {"no_atom_moved_in_this_functional": true, "nearest_atoms_Å": {"Cd": [2.87, 2.87, 2.88, 2.88], "S": [2.93, 2.93, 2.93, 2.93, 2.94, 2.94]}, "largest_move_of_a_host_atom_Å": 0.33, "the_cell's_moment_μB": 0, "highest_filled_orbital": {"eV": -0.1, "percent_on_the_guest": 0}, "lowest_empty_orbital": {"eV": 2.36, "percent_on_the_guest": 1}}}}, "HSE06": {"moments_and_shares": "Hirshfeld's and Voronoi's, in our DFT code", "by_charge": {"+1": {"no_atom_moved_in_this_functional": true, "nearest_atoms_Å": {"Cd": [2.87, 2.87, 2.88, 2.88], "S": [2.93, 2.93, 2.93, 2.93, 2.94, 2.94]}, "largest_move_of_a_host_atom_Å": 0.33, "the_cell's_moment_μB": 0, "highest_filled_orbital": {"eV": -0.13, "percent_on_the_guest": 0}, "lowest_empty_orbital": {"eV": 2.97, "percent_on_the_guest": 1}}}}, "DD-RSH-CAM": {"moments_and_shares": "Hirshfeld's and Voronoi's, in our DFT code", "by_charge": {"+1": {"nearest_atoms_Å": {"Cd": [2.86, 2.86, 2.86, 2.86], "S": [2.93, 2.93, 2.93, 2.93, 2.93, 2.93]}, "largest_move_of_a_host_atom_Å": 0.32, "the_cell's_moment_μB": 0, "highest_filled_orbital": {"eV": -0.15, "percent_on_the_guest": 0}, "lowest_empty_orbital": {"eV": 3.59, "percent_on_the_guest": 1}}}}}, "structure": {"host": {"relaxed_in": "r²SCAN", "relaxed_by": "our DFT code", "cell": {"a": 5.878}, "sites": [["Cd", "4a", 0, 0, 0], ["S", "4c", 0.25, 0.25, 0.25]], "starting_structure": "a measured one from the Crystallography Open Database"}, "defect_in_r²SCAN": {"supercell_vectors_Å": [[-8.816, 0.0, 8.816], [0.0, 8.816, 8.816], [-8.816, 8.816, 0.0]], "the_16_nearest_atoms_from_the_guest_by_charge_Å": {"+1": [["Cd", 1.66, -1.64, -1.67], ["Cd", -1.66, -1.66, 1.66], ["Cd", 1.66, 1.66, 1.65], ["Cd", -1.66, 1.68, -1.64], ["S", -2.93, -0.01, 0.01], ["S", 0.0, -0.01, 2.93], ["S", 0.0, 2.93, 0.0], ["S", 0.0, 0.0, -2.93], ["S", 0.0, -2.94, 0.0], ["S", 2.94, 0.0, -0.01], ["Cd", 1.47, -4.4, 1.47], ["Cd", 1.47, -1.47, 4.4], ["Cd", -4.4, -1.47, -1.47], ["Cd", 4.4, -1.47, 1.47], ["Cd", -1.47, -4.4, -1.48], ["Cd", -1.47, -1.47, -4.41]]}}}, "notes": {"on all the methods": ["Charges from +1 to −1 were calculated, in a supercell of 54 atoms whose images lie 12.5 Å apart. There, at one mean-value k-point, away from Γ, VASP relaxed 33 defect structures with PBEsol, and then, with r²SCAN, the best at each charge that the defect held. A relaxation stops, often at its first step in the second functional, once it is predicted to gain under 4 meV more in the first or 8 meV in the second (16 after its first step), and that gain is counted. One that runs out of steps may have up to 50 meV left. The size correction (after Kumagai and Oba) uses a static permittivity of 9.1. Of the structures in PBEsol, 24 began from random places, at a charge of +1. An earlier best structure at each such charge was also relaxed further in PBEsol, towards a tolerance of 0.2 meV. Where PBEsol left other forms near the best there, the lowest few were relaxed in r²SCAN too. That stage found no clearly lower state that is counted.", "Only its likeliest places and some random ones were calculated, so a lower one may have been missed.", "A guest that takes a host atom's site, and leaves that atom between the others, can count as this defect too, but the search often misses such forms. The values aren't compared with those of the two as separate defects, which may cost less.", "Only the nearest neighbours are listed, so longer bonds may be left out.", "Every value leaves out spin–orbit coupling, which in r²SCAN narrows the host's gap by 0.02 eV (1%).", "The host was relaxed with its symmetry kept. On a coarser k-mesh that both codes took, VASP's gap with the supercell's PAW files differs from our DFT code's in HSE06 by −0.006 eV (−0.3%), and in DD-RSH-CAM by +0.008 eV (+0.3%).", "DD-RSH-CAM's share of exact exchange comes from the electronic permittivity in r²SCAN, and wasn't made self-consistent. Fitted to the screening in the random-phase approximation on r²SCAN's bands, its inverse range is 1.23 Å⁻¹.", "The search can still miss a lower structure. In 91 settled defects of a random sample, twelve further random starting structures at each charge that they held lowered the least energy at some Fermi level by over 0.1 eV in 11, in r²SCAN's first supercell. The median of those falls was 0.4 eV (17% of the gap), and the largest 1.9 eV. Counting unstable charges too, 27 of 424 states fell by over 0.1 eV. This record's search had one more round than was tested there, and how often that still misses a structure wasn't measured.", "To scale any error here, 0.1 eV is 4.7% of this crystal's gap in HSE06. The tests and other runs of ours that the methods' notes cite mostly used earlier builds of the programs."], "on r²SCAN": ["Aligned by the mean electrostatic potential, HSE06's valence-band top lies 0.39 eV below r²SCAN's, and its conduction-band bottom 0.19 eV above r²SCAN's, whose gap is 1.53 eV with the supercell's settings. Unless it is said below, a deep level stays put while those edges move, so its depth changes by that edge's shift.", "With r²SCAN, VASP also relaxed the states that are stable or nearly so in a larger supercell, of 128 atoms whose images lie 16.6 Å apart, and corrected them likewise. That changed their energies by −0.09 eV at +1. The results include those changes, while the structures are the first cell's. Any other charge takes the change of the nearest one that was repeated. Counting from the valence-band top, the first cell alone gave (+1/0) shallow, about 0.027 eV from the conduction-band bottom by a hydrogen-like model.", "The level (+1/0) is shallow: no deeper state of its electron was found by a search that began in PBEsol, and a hydrogen-like model with a calculated band mass of 0.17 free-electron masses binds it by roughly 0.027 eV.", "At a charge of +1, it has 4 Cd at 2.88 Å and 6 S at 2.93 Å.", "The formation energies count from the elements at 0 K, and not from a real growth, since a compound that limits that is held out so that predictions can be checked on it. So they don't tell how readily the defect forms, and may be below zero."], "on HSE06": ["Our DFT code then relaxed the perfect cell and two of the defect's structures in HSE06, on the same lattice. The perfect cell's atoms hardly moved. The valence-band top is the perfect cell's highest level, moved by HSE06's step from its k-point to the true top, and the gap of 2.1 eV is HSE06's by our DFT code.", "At each structure's end our DFT code searched for a lower electronic state, with the net spin free. The atoms were held in that search, so it can miss a state that is lower only once they have moved. For the states that count it found none more than 0.03 eV lower.", "With r²SCAN, VASP also relaxed the states that are stable or nearly so in a larger supercell, of 128 atoms whose images lie 16.6 Å apart, and corrected them likewise. That changed their energies by −0.09 eV at +1. HSE06 wasn't run in that cell, and its energies at those charges are given the same changes. Any other charge takes the change of the nearest one that was repeated.", "As the Fermi level rises through the gap, the defect's charge goes from +1 to 0. (+1/0) is shallow: no deeper state of its electron was found, and a hydrogen-like model with a calculated band mass of 0.17 free-electron masses binds it by roughly 0.027 eV. No negative state was found to be stable in the gap.", "Counting from the valence-band top, the study from r²SCAN's energies, in the same gap, has (+1/0) shallow, about 0.027 eV from the conduction-band bottom by a hydrogen-like model.", "At a charge of +1, it has 4 Cd at 2.88 Å and 6 S at 2.93 Å.", "In HSE06 some of the charge is in a band at a charge of 0, so that state is left out.", "The defect's own relaxation in HSE06 gained 0.00 eV at +1.", "These further numbers aren't settled. A state at a charge of 0 isn't counted, since some of the charge is in a band. If it is counted, then by HSE06's own states, at +1 and 0, (+1/0) lies 0.62 eV inside the conduction band. The energy of so spread an electron depends on the cell. At its one k-point, the perfect crystal's lowest empty level lies 0.92 eV above the conduction-band bottom, and the electron gains up to 0.10 eV by exchange with itself.", "A shallow level's depth isn't the hybrid's own, since the model takes the mass and permittivity that the study in r²SCAN used."], "on DD-RSH-CAM": ["Our DFT code then relaxed the perfect cell and two of the defect's structures in DD-RSH-CAM, on the same lattice. The perfect cell's atoms hardly moved. The valence-band top is the perfect cell's highest level, moved by DD-RSH-CAM's step from its k-point to the true top, and the gap of 2.7 eV is DD-RSH-CAM's by our DFT code. DD-RSH-CAM's share of exact exchange falls from 100% at short range to 18% at long range, which is the inverse of the crystal's electronic permittivity, and is half way between at 0.4 Å.", "At each structure's end our DFT code searched for a lower electronic state, with the net spin free. The atoms were held in that search, so it can miss a state that is lower only once they have moved. For the states that count it found none more than 0.03 eV lower.", "With r²SCAN, VASP also relaxed the states that are stable or nearly so in a larger supercell, of 128 atoms whose images lie 16.6 Å apart, and corrected them likewise. That changed their energies by −0.09 eV at +1. DD-RSH-CAM wasn't run in that cell, and its energies at those charges are given the same changes. Any other charge takes the change of the nearest one that was repeated.", "As the Fermi level rises through the gap, the defect's charge goes from +1 to 0. (+1/0) is shallow: no deeper state of its electron was found, and a hydrogen-like model with a calculated band mass of 0.17 free-electron masses binds it by roughly 0.027 eV. No negative state was found to be stable in the gap.", "Counting from the valence-band top, the study from r²SCAN's energies, in HSE06's gap of 2.1 eV, has (+1/0) shallow, about 0.027 eV from the conduction-band bottom by a hydrogen-like model.", "At a charge of +1, it has 4 Cd at 2.86 Å and 6 S at 2.93 Å.", "In DD-RSH-CAM some of the charge is in a band at a charge of 0, so that state is left out.", "The defect's own relaxation in DD-RSH-CAM gained 0.00 eV at +1.", "These further numbers aren't settled. A state at a charge of 0 isn't counted, since some of the charge is in a band. If it is counted, then by DD-RSH-CAM's own states, at +1 and 0, (+1/0) lies 0.45 eV inside the conduction band. The energy of so spread an electron depends on the cell. At its one k-point, the perfect crystal's lowest empty level lies 0.96 eV above the conduction-band bottom, and the electron gains up to 0.29 eV by exchange with itself.", "A shallow level's depth isn't the hybrid's own, since the model takes the mass and permittivity that the study in r²SCAN used."]}, "run_times": ["HSE06 single point, with a search for lower states, in our DFT code (54 atoms): 143 s on 8 vCPUs (AMD EPYC).", "HSE06 relaxation, with a search for lower states, in our DFT code, 3 runs (54 to 55 atoms): 67 to 615 s each on 8 vCPUs (AMD EPYC, Intel Xeon).", "HSE06 band edges of the host in our DFT code (2 atoms): 5 s on 16 vCPUs (AMD EPYC).", "DD-RSH-CAM single point, with a search for lower states, in our DFT code (54 atoms): 201 s on 8 vCPUs (AMD EPYC).", "DD-RSH-CAM relaxation, with a search for lower states, in our DFT code, 3 runs (54 to 55 atoms): 152 to 375 s each on 8 vCPUs (AMD EPYC, Intel Xeon).", "DD-RSH-CAM band edges of the host in our DFT code (2 atoms): 7 s on 16 vCPUs (AMD EPYC).", "HSE06 single point of a reference in our DFT code (1 atoms): 9 s on 8 vCPUs (AMD EPYC).", "r²SCAN single point, with a search for lower states, in our DFT code, 2 runs (54 to 55 atoms): 43 to 54 s each on 8 vCPUs (AMD EPYC, Intel Xeon).", "r²SCAN single point of a reference in our DFT code (1 atoms): 6 s on 8 vCPUs (Intel Xeon)."]}